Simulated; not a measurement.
{"formula": "Mg2MnNbN4", "space_group": "P2/m", "property": "orbital make-up of the electronic states", "method": {"name": "r²SCAN, with Löwdin's projections of the states", "program": "our DFT code", "known_error": "In our tests on 61 crystals, our DFT code and VASP agreed within 0.05 eV on a centre and 1 point on a share nine times in ten, but another choice of orbitals often changes a share by 10 to 60% of itself, and typically moves a centre by 0.1 eV, or by 0.3 for an early metal's d and 0.7 for a metal's p."}, "notes": ["Our DFT code projects the states on free atoms' orbitals, made orthogonal by Löwdin's method, and our own script averages over energy, so counts and shares are approximate.", "A shell's centre is the mean energy of the middle 80% of its filled states, over all its element's atoms, and its marks are the means around their 10% and 90% points. Its count includes its share of the bonds, so a formally empty shell has one too.", "What a shell has below the lowest energy that is counted, as in the 2s bands of N, O and F, is left out, so its count can be short.", "Energies are from the Fermi level, and states are counted down to −12 eV. A shell may have gaps between its marks, so its centre is a mean and needn't be a level. Weight in a distant band can pull a mark far out, and the centre too.", "Densities of states are of both spins, and are converged to about 5%, except beside narrow peaks and in dips. Those at the Fermi level are averaged over about 0.1 eV, so beside a steep edge they take in its tail.", "The rest of the states lies in shells that aren't named, such as most elements' outer s, or in no orbital, as between the atoms. Most metals' empty p shells aren't projected on, so their neighbours' counts and shares take in part of that weight.", "The remaining notes are on the crystal's structure and ground state.", "r²SCAN can give a metal moments that are too large, or that the real one lacks, and can choose the wrong order."], "caution": "The crystal's structure or ground state is in some doubt; see the notes after the results.", "values": {"filled_shells": {"Mn 3d": {"electrons_per_atom": 5.1, "centre_eV": -3.96, "lower_mark_eV": -6.1, "upper_mark_eV": -1.5}, "Nb 4d": {"electrons_per_atom": 3.0, "centre_eV": -5.16, "lower_mark_eV": -7.0, "upper_mark_eV": -1.8}, "N 2p": {"electrons_per_atom": 4.5, "centre_eV": -4.25, "lower_mark_eV": -6.6, "upper_mark_eV": -2.1}}, "states_at_the_fermi_level_per_eV_per_atom": 0.19, "mean_states_per_eV_per_atom_in_ranges_from_the_fermi_level": {"−1.5 to 0 eV": 0.09, "−0.3 to 0 eV": 0.2, "0 to 0.3 eV": 0.19, "0 to 1.5 eV": 0.34}, "shares_at_the_fermi_level_percent": {"N 2p": 32, "Mn 3d": 31, "Nb 4d": 28, "the rest": 9}, "states_at_the_fermi_level_per_eV_per_atom_of_its_element": {"Mn 3d": 0.47, "Nb 4d": 0.43, "N 2p": 0.12}}, "structure": {"cell": {"a": 5.2, "b": 3.087, "c": 5.283, "beta": 107.89}, "sites": [["Mg", "1a", 0, 0, 0], ["Mg", "1e", 0.5, 0.5, 0], ["Mn", "1f", 0, 0.5, 0.5], ["Nb", "1g", 0.5, 0, 0.5], ["N", "2m", 0.2506, 0, 0.7383], ["N", "2n", 0.2495, 0.5, 0.2703]], "relaxed_in": "r²SCAN", "starting_structure": "a calculated one from the Alexandria database"}, "ground_state": {"method": "r²SCAN", "program": "our DFT code", "energy_above_hull_meV_per_atom": 69, "magnetic_order": "ferromagnetic", "kind_of_order_is_decided_in_this_method": false}, "notes_on_the_results": {"notes": ["Within 1.5 eV of the Fermi level the density of states, per eV and atom and averaged over about 0.1 eV, is highest (0.50) at +1.00 eV. Unaveraged, it is under 0.002, as in a gap or a very light band, from about −1.33 to −0.78 eV.", "The remaining notes are on the crystal's structure and ground state.", "The magnetic order is undecided, since the lowest states are too close to rank with confidence.", "Without a U, r²SCAN may turn an insulating nitride with moments into a metal: in our tests HSE06 opened a gap of over 0.3 eV in 12 of 40 such metals."]}, "run_times": {"this_property": ["Our DFT code, r²SCAN single point with density of states (8 atoms, 588 k-points, 3,549-point k-mesh for the density of states, spin-polarised): 44 s on 16 vCPUs (AMD EPYC)."]}}